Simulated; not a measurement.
{"formula": "Cs2(N3)Cl", "space_group": "P4/mbm", "property": "band gap", "method": {"name": "HSE06, without phonons or spin–orbit coupling, but for the values that name the coupling", "program": "dft"}, "notes": ["The remaining notes are on the crystal's structure and ground state.", "r²SCAN makes azides too stable beside N₂. So an azide can seem stable though the real one would release energy by giving off N₂."], "structure": {"cell": {"a": 6.12, "c": 8.074}, "sites": [["Cs", "4e", 0, 0, 0.2379], ["N", "2c", 0, 0.5, 0.5], ["N", "4h", 0.136, 0.636, 0.5], ["Cl", "2d", 0, 0.5, 0]], "relaxed_in": "r²SCAN+rVV10", "starting_structure": "a calculated one, made by putting other elements into a structure from the Materials Project or the Crystallography Open Database and relaxing it with the learned potential PET-OMat"}, "values": {"band_gap_eV": 5.17, "gap_type": "direct", "valence_top_at": "Z", "conduction_bottom_at": "Z", "least_direct_gap_eV": 5.17, "band_gap_with_spin_orbit_eV": 5.17}, "ground_state": {"method": "r²SCAN+rVV10", "program": "dft", "energy_above_hull_meV_per_atom": 1, "band_gap_eV": 4.32, "magnetic_order": "none"}, "notes_on_the_results": {"notes": ["Spin–orbit coupling doesn't change the gap in r²SCAN on this structure, and so is taken not to change HSE06's."], "on_the_method": {"known_error": "In our tests on ten ionic halides to which it gave 4 to 6 eV, HSE06 was 1.1 to 2.6 eV narrower than the measured band gap."}}, "run_times": {"this_property": ["HSE06 single point with band energies (12 atoms, 3×3×3 k-mesh, bands at 5 k-points): 15 s on 16 vCPUs (Intel Xeon).", "r²SCAN single point, 2 runs (12 atoms): 8 s (36 k-points) and 11 s (150 k-points) on 4 vCPUs (Intel Xeon).", "r²SCAN single point with band energies (12 atoms, 36 k-points, bands at 65 k-points): 5 s on 16 vCPUs (Intel Xeon).", "r²SCAN single point with band energies (12 atoms, 36 k-points, bands at 16 k-points): 10 s on 4 vCPUs (Intel Xeon).", "r²SCAN+SOC single point with band energies (12 atoms, 36 k-points, with a search for the band edges over many further k-points): 20 s on 16 vCPUs (Intel Xeon).", "Together these used 13 vCPU-minutes.", "Of these, the runs added for a study of the band edges with spin–orbit coupling (methods run: r²SCAN, r²SCAN+SOC) used 8.6 vCPU-minutes.", "A calculation may also rest on runs that weren't added for it."]}}